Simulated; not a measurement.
{"formula": "LiPaNS", "space_group": "R-3m", "property": "band gap", "method": {"name": "HSE06, without phonons or spin–orbit coupling", "program": "dft", "known_error": "We have no test on such magnets, and in our tests on four magnetic dioxides of actinides HSE06 missed the measured gap by 0.3 eV on average."}, "notes": ["Spin–orbit coupling, which is left out, splits the 5f bands of protactinium, and may change this gap markedly.", "HSE06's band edges were sought on its k-mesh, at points where the ground state's bands lie at or near their edges, and where its own levels pointed to a narrower gap. So a place that symmetry doesn't fix is usually taken from those bands, and is only rough.", "Coordinates of k are in the reciprocal axes of the conventional cell.", "The remaining notes are on the crystal's structure and ground state.", "Few compounds of Pa have been made, so a missing competing phase is likelier than usual.", "A partly filled 5f shell has several states in r²SCAN, and a calculation can end in one that is up to 0.1 eV per atom above the lowest, with another gap and another ranking of the magnetic orders.", "r²SCAN puts the filled 5f levels of protactinium too high and the empty ones too low, so the real gap may be much wider than r²SCAN's.", "r²SCAN can choose the wrong magnetic order, or give one to a crystal that really has none."], "caution": "The crystal's structure or ground state is in some doubt; see the notes after the results.", "structure": {"cell": {"a": 3.895, "c": 30.383}, "sites": [["Li", "6c", 0, 0, 0.1944], ["Pa", "6c", 0, 0, 0.3793], ["N", "6c", 0, 0, 0.305], ["S", "6c", 0, 0, 0.1121]], "relaxed_in": "r²SCAN", "starting_structure": "a calculated one from the Alexandria database"}, "values": {"band_gap_eV": 0.71, "gap_type": "direct", "valence_top_at": "near k = (0.25, 0.37, 1)", "conduction_bottom_at": "near k = (0.25, 0.37, 1)", "least_direct_gap_eV": 0.71, "band_gap_with_spin_orbit_eV": null, "sizes_of_the_largest_moments_within_atomic_spheres_μB": {"Pa": 0.52}}, "ground_state": {"method": "r²SCAN", "program": "dft", "energy_above_hull_meV_per_atom": 28, "band_gap_eV": 0.51, "band_gap_with_spin_orbit_eV": 0.43, "magnetic_order": "antiferromagnetic"}, "notes_on_the_results": {"notes": ["HSE06 with spin–orbit coupling isn't set up here for magnets. The change that the coupling makes in r²SCAN would leave a gap of 0.63 eV, but what it does to this partly filled shell there needn't hold in HSE06.", "The remaining notes are on the crystal's structure and ground state.", "The ground state's moments on protactinium are the spins alone, without the orbital moments that spin–orbit coupling brings. The real moments on protactinium, and their order, may be quite different, or they may vanish."]}, "run_times": {"this_property": ["HSE06 single point with band energies, 2 runs (8 atoms, 64 k-points, bands at 4 k-points, spin-polarised): 2.3 to 2.9 min each on 16 vCPUs (Intel Xeon).", "PBEsol+U single point, 2 runs (8 atoms, 25 k-points, spin-polarised): 13 s each on 4 vCPUs (Intel Xeon).", "PBEsol+U search for the lowest filling of the orbitals (8 atoms, 25 k-points, spin-polarised, light settings): 20 s on 4 vCPUs (Intel Xeon).", "Together these used 86 vCPU-minutes."]}}